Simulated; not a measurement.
{"material": "amorphous SiO₂/largely crystalline HfO₂ with an oxide layer of 50% Al and 50% Sc", "family": "dipole layers between amorphous silica and largely crystalline hafnia", "design": {"dopant": "Sc", "codopant": "Al", "share": 50}, "added_cations_1e14_per_cm2": {"Al": 3.63, "Sc": 3.63}, "method": "Learned potentials made this structure. NEP89 quenched the two films, and PET-MAD relaxed them, and then, with every mass set to 25 u, melted the middle of the stack at 5000 K, held it at 3200 K for 4.5 ps, cooled it to 1400 K in 9 ps and then to 100 K, and relaxed it. r²SCAN at 500 eV (PAW, Γ point, dipole correction) then relaxed it for up to 12 steps, towards 0.12 eV/Å. Atoms tagged 0 stayed where the potentials put them, and those tagged 2 moved as one body. The undoped stacks' and crystalline oxides' values were calculated beforehand in the DFT code, with the same PAW files. A threshold shift is the vacuum step of a blank, which is the same stack with a layer of HfO₂, less this stack's.", "check_against_measurements": "This method missed its check: for six elements, differences between mean shifts were 0.32 V off, where 0.25 was allowed and predicting no change gives 0.44. That supports a large change's direction, and not its size. The other quantities are unchecked. Measured with Al alone, in other stacks: +40 mV for each 10¹⁴/cm² (Suarez-Segovia et al., IEEE Electron Device Letters), and +0.12 V for 0.56 nm of its oxide (Zheng et al., IEEE Transactions on Electron Devices, 2022). Measured with Sc alone, in other stacks: −0.05 V for a whole film of its oxide, with fixed charge taken out (Adachi et al., ECS Transactions 11(4), 157, 2007).", "limits": "There is no silicon channel, gate metal or fixed charge, and the layer was put at the interface by hand. The potentials have no explicit long-range electrostatics. PET-MAD's energies favour large dipoles more than r²SCAN's do, so it probably exaggerates differences between layers. The slab's free faces can set its gap. The melt's height is fixed by an assumed volume for each oxide, which the added thickness mostly repeats.", "note": "This is one small glass. Its step scatters from glass to glass by 0.6 to 1.2 V, depending on the layer, so only the mean of many is a prediction. A state's shares are as the DFT code divides it among the atoms, and another division would give other shares.", "zero_of_the_shifts": "The blank only adds HfO₂ to HfO₂, which should shift nothing, yet its vacuum step lies 0.26 ± 0.05 V from that of the stack with no layer, for an unknown cause. So the zero of these shifts is unsure by about that much, and those from the blank were mostly more negative than the measured ones. This layer's mean shift is negative from the blank and positive from the stack with no layer, so the calculation doesn't show which way it moves a threshold.", "threshold_shift_of_all_cells_V": {"mean": -0.108, "standard_error": 0.071, "cells": 127, "mean_from_the_stack_with_no_layer": 0.156}, "r2SCAN": {"vacuum_step_hafnia_less_silica_eV": -1.897, "slab_gap_eV": 4.284, "highest_filled_state_shares": {"Si": 0.02, "O": 0.94, "Hf": 0.0, "Sc": 0.03, "Al": 0.01}, "lowest_empty_state_shares": {"Si": 0.0, "O": 0.4, "Hf": 0.6, "Sc": 0.0, "Al": 0.0}, "threshold_shift_V": 0.649, "largest_force_left_eV_per_angstrom": 0.095, "dopants": {"Al": {"effective_coordination_number": 3.93, "oxygen_bond_angstrom": 1.751, "share_of_its_oxygens_on_Si": 0.47, "share_of_its_oxygens_on_Hf": 0.47}, "Sc": {"effective_coordination_number": 4.42, "oxygen_bond_angstrom": 2.048, "share_of_its_oxygens_on_Si": 0.47, "share_of_its_oxygens_on_Hf": 0.53}}, "Si_O_Si_bridges": 39, "oxygens_on_one_Si": 18, "O_O_bonds": 0}, "structure_from_the_learned_potentials": {"cell_angstrom": [10.5, 10.5, 29.0], "elements": "Si O O O O O O Si O Si O O Si O Si Si O O O O O O O Si O Si Si Si O Si O O Si O Si O O O Si Si O O O O O O Si Si O O O O O O Si Si O O O O O Si Si O O O O Si O Si O Si Hf O O Hf O O Hf Hf Hf O O Hf O O Hf O O O O O O Hf Hf O O Hf O O O O O O O O Hf O O Hf O O Hf Hf O O Hf O O O O O O Hf O Hf O O O Hf O O O Hf Hf Hf Hf O O O O O Hf Hf Sc Sc Al Sc O O O Al O O Al O Sc O Al O O O O O", "tags": "11101010101011101001100101010110001111101001011000011100110100110100000121111222111222112121221211121112111222122122121122212111121221212121222211111111111111111111", "positions_angstrom": [[7.219, 4.21, 14.386], [3.593, 2.174, 12.668], [9.677, 5.441, 12.934], [4.388, 4.452, 6.345], [5.649, 7.434, 12.681], [7.135, 4.186, 6.278], [1.912, 3.918, 11.458], [8.097, 5.47, 6.653], [4.136, 4.703, 12.7], [2.338, 1.19, 6.089], [6.2, 0.956, 10.147], [5.652, 2.505, 7.722], [5.2, 8.019, 9.881], [6.767, 8.186, 10.33], [9.296, 5.981, 11.472], [0.326, 8.301, 8.714], [2.693, 10.069, 12.672], [5.387, 7.601, 8.323], [7.51, 8.94, 7.256], [7.71, 1.592, 12.169], [4.755, 9.547, 17.365], [2.685, 3.723, 8.057], [7.8, 0.941, 7.847], [0.493, 3.763, 10.722], [9.202, 10.196, 5.701], [8.147, 3.049, 11.656], [0.176, 9.542, 6.032], [4.976, 9.938, 15.789], [9.549, 5.746, 5.952], [2.921, 3.64, 12.726], [7.827, 5.694, 10.704], [5.148, 8.707, 6.061], [6.307, 1.23, 8.494], [0.181, 9.492, 7.646], [6.29, 8.703, 13.36], [6.19, 3.27, 15.16], [9.255, 8.185, 9.18], [4.233, 6.881, 10.582], [7.438, 4.807, 9.387], [5.132, 10.328, 6.317], [7.434, 3.954, 12.793], [1.743, 5.409, 6.117], [5.978, 4.854, 8.559], [10.397, 5.279, 10.46], [0.517, 6.892, 7.924], [3.276, 1.726, 9.876], [2.239, 10.306, 14.257], [0.481, 6.482, 6.35], [0.49, 7.967, 5.564], [2.345, 2.781, 5.632], [3.814, 0.568, 5.772], [4.296, 9.319, 10.378], [1.332, 8.502, 9.929], [9.774, 3.069, 11.608], [2.765, 4.144, 6.487], [6.256, 7.944, 6.992], [7.595, 3.321, 10.106], [8.395, 9.991, 10.908], [8.501, 5.274, 8.229], [1.868, 3.875, 13.958], [6.557, 0.323, 5.654], [7.849, 10.387, 6.585], [7.137, 0.344, 11.384], [5.444, 8.669, 14.873], [1.267, 0.123, 5.46], [0.811, 2.786, 9.472], [5.297, 0.058, 7.943], [2.272, 2.344, 8.802], [1.971, 1.234, 7.673], [5.749, 4.013, 7.168], [7.004, 6.656, 6.373], [8.373, 8.429, 10.472], [9.999, 2.213, 23.105], [7.265, 0.568, 19.813], [6.582, 4.005, 19.703], [0.588, 5.799, 19.394], [10.084, 0.294, 19.566], [3.601, 3.962, 23.532], [2.158, 7.46, 22.01], [4.749, 5.71, 23.098], [7.084, 7.264, 15.603], [9.937, 7.501, 19.809], [4.706, 2.016, 17.641], [9.997, 5.712, 23.114], [5.999, 5.711, 21.513], [6.041, 0.46, 23.479], [0.77, 2.107, 19.418], [1.522, 3.979, 19.79], [8.849, 7.463, 23.54], [7.434, 9.241, 17.931], [8.852, 0.469, 23.54], [2.081, 0.44, 19.868], [8.85, 3.961, 23.535], [4.747, 9.208, 23.104], [0.743, 9.1, 19.4], [0.748, 9.206, 21.528], [4.06, 5.46, 18.449], [0.173, 4.688, 14.504], [6.699, 5.729, 14.585], [0.792, 3.964, 23.478], [7.173, 7.48, 19.897], [4.714, 0.415, 19.614], [8.661, 4.13, 15.172], [3.276, 9.209, 21.716], [2.181, 9.191, 17.9], [1.72, 1.626, 17.599], [3.183, 7.203, 17.926], [8.528, 2.213, 21.716], [0.792, 0.462, 23.478], [7.414, 7.462, 22.006], [1.279, 1.005, 14.687], [3.6, 7.46, 23.531], [9.999, 9.212, 23.115], [5.76, 5.873, 19.282], [8.527, 9.214, 21.729], [3.273, 5.711, 21.715], [8.721, 0.455, 18.101], [0.755, 2.211, 21.523], [3.433, 7.158, 15.982], [7.273, 2.14, 17.624], [0.747, 5.715, 21.526], [3.279, 2.209, 21.722], [6.041, 3.967, 23.478], [5.998, 2.105, 19.312], [3.601, 0.458, 23.534], [5.938, 9.264, 19.338], [1.18, 6.669, 17.646], [9.334, 5.394, 18.392], [6.747, 6.481, 17.552], [7.415, 0.463, 22.012], [2.002, 7.374, 19.9], [8.526, 5.714, 21.725], [6.04, 7.457, 23.474], [8.555, 7.417, 18.331], [7.412, 3.964, 22.006], [3.29, 0.422, 18.151], [4.747, 2.21, 23.111], [1.57, 8.863, 14.738], [6.001, 2.217, 21.528], [4.679, 7.744, 19.301], [0.791, 7.463, 23.488], [6.002, 9.206, 21.521], [2.163, 3.96, 22.006], [2.164, 0.459, 22.007], [2.692, 8.417, 11.281], [3.995, 0.8, 11.383], [2.44, 7.258, 14.561], [0.348, 7.97, 16.242], [0.305, 3.538, 16.253], [9.622, 1.108, 16.514], [3.532, 10.481, 15.293], [4.386, 6.325, 12.272], [2.92, 7.156, 12.897], [6.108, 10.078, 12.438], [0.684, 1.798, 16.12], [6.103, 0.534, 15.626], [8.995, 3.68, 17.23], [7.712, 8.442, 14.038], [5.985, 2.087, 16.357], [0.929, 6.42, 14.978], [9.172, 7.59, 11.614], [8.953, 7.21, 16.246], [9.939, 9.023, 17.762], [9.515, 2.578, 18.775]]}, "structure_after_r2SCAN": {"cell_angstrom": [10.5, 10.5, 29.0], "elements": "Si O O O O O O Si O Si O O Si O Si Si O O O O O O O Si O Si Si Si O Si O O Si O Si O O O Si Si O O O O O O Si Si O O O O O O Si Si O O O O O Si Si O O O O Si O Si O Si Hf O O Hf O O Hf Hf Hf O O Hf O O Hf O O O O O O Hf Hf O O Hf O O O O O O O O Hf O O Hf O O Hf Hf O O Hf O O O O O O Hf O Hf O O O Hf O O O Hf Hf Hf Hf O O O O O Hf Hf Sc Sc Al Sc O O O Al O O Al O Sc O Al O O O O O", "tags": "11101010101011101001100101010110001111101001011000011100110100110100000121111222111222112121221211121112111222122122121122212111121221212121222211111111111111111111", "positions_angstrom": [[7.283, 4.375, 14.296], [3.639, 2.267, 12.623], [9.719, 5.527, 12.871], [4.388, 4.452, 6.345], [5.672, 7.542, 12.6], [7.135, 4.186, 6.278], [1.975, 4.023, 11.387], [8.097, 5.47, 6.653], [4.213, 4.785, 12.632], [2.338, 1.19, 6.089], [6.236, 1.03, 10.14], [5.652, 2.505, 7.722], [5.221, 8.084, 9.852], [6.783, 8.278, 10.292], [9.306, 6.043, 11.408], [0.326, 8.301, 8.714], [2.811, 10.169, 12.603], [5.387, 7.601, 8.323], [7.51, 8.94, 7.256], [7.793, 1.647, 12.159], [4.896, 9.737, 17.222], [2.685, 3.723, 8.057], [7.8, 0.941, 7.847], [0.537, 3.821, 10.696], [9.202, 10.196, 5.701], [8.228, 3.1, 11.638], [0.176, 9.542, 6.032], [5.076, 10.126, 15.647], [9.549, 5.746, 5.952], [2.984, 3.739, 12.656], [7.822, 5.758, 10.672], [5.148, 8.707, 6.061], [6.307, 1.23, 8.494], [0.181, 9.492, 7.646], [6.316, 8.815, 13.255], [6.213, 3.489, 15.073], [9.253, 8.186, 9.156], [4.248, 6.951, 10.537], [7.441, 4.828, 9.38], [5.132, 10.328, 6.317], [7.484, 4.029, 12.728], [1.743, 5.409, 6.117], [5.978, 4.854, 8.559], [10.399, 5.315, 10.406], [0.517, 6.892, 7.924], [3.311, 1.754, 9.853], [2.336, 10.461, 14.16], [0.481, 6.482, 6.35], [0.49, 7.967, 5.564], [2.345, 2.781, 5.632], [3.814, 0.568, 5.772], [4.327, 9.39, 10.326], [1.327, 8.529, 9.924], [9.853, 3.13, 11.63], [2.765, 4.144, 6.487], [6.256, 7.944, 6.992], [7.673, 3.358, 10.097], [8.44, 10.054, 10.868], [8.501, 5.274, 8.229], [1.929, 4.005, 13.883], [6.557, 0.323, 5.654], [7.849, 10.387, 6.585], [7.204, 0.429, 11.349], [5.491, 8.829, 14.756], [1.267, 0.123, 5.46], [0.824, 2.786, 9.486], [5.297, 0.058, 7.943], [2.272, 2.344, 8.802], [1.971, 1.234, 7.673], [5.749, 4.013, 7.168], [7.004, 6.656, 6.373], [8.386, 8.487, 10.441], [10.109, 2.379, 22.931], [7.384, 0.719, 19.634], [6.707, 4.159, 19.522], [0.688, 5.945, 19.232], [10.215, 0.444, 19.394], [3.711, 4.127, 23.358], [2.269, 7.626, 21.836], [4.86, 5.876, 22.924], [7.189, 7.429, 15.478], [10.056, 7.654, 19.657], [4.809, 2.176, 17.49], [10.107, 5.878, 22.939], [6.109, 5.877, 21.339], [6.151, 0.626, 23.305], [0.879, 2.264, 19.244], [1.631, 4.134, 19.621], [8.959, 7.629, 23.366], [7.542, 9.378, 17.741], [8.963, 0.635, 23.366], [2.202, 0.618, 19.702], [8.96, 4.126, 23.361], [4.858, 9.373, 22.929], [0.866, 9.253, 19.235], [0.859, 9.371, 21.354], [4.165, 5.593, 18.32], [0.249, 4.837, 14.424], [6.796, 5.909, 14.441], [0.902, 4.129, 23.304], [7.289, 7.648, 19.729], [4.827, 0.577, 19.463], [8.715, 4.28, 15.09], [3.387, 9.375, 21.542], [2.323, 9.341, 17.76], [1.82, 1.777, 17.428], [3.295, 7.333, 17.798], [8.638, 2.379, 21.542], [0.903, 0.628, 23.304], [7.524, 7.628, 21.832], [1.356, 1.158, 14.527], [3.711, 7.626, 23.356], [10.11, 9.377, 22.941], [5.87, 6.023, 19.119], [8.637, 9.38, 21.555], [3.383, 5.876, 21.54], [8.841, 0.586, 17.94], [0.866, 2.377, 21.348], [3.557, 7.292, 15.865], [7.374, 2.281, 17.454], [0.857, 5.881, 21.352], [3.39, 2.375, 21.547], [6.152, 4.133, 23.304], [6.112, 2.257, 19.146], [3.712, 0.624, 23.36], [6.051, 9.427, 19.162], [1.28, 6.828, 17.498], [9.433, 5.542, 18.254], [6.857, 6.61, 17.402], [7.525, 0.629, 21.838], [2.12, 7.521, 19.734], [8.636, 5.879, 21.551], [6.151, 7.623, 23.3], [8.675, 7.558, 18.188], [7.522, 4.129, 21.832], [3.401, 0.59, 17.985], [4.858, 2.376, 22.936], [1.697, 9.016, 14.66], [6.112, 2.383, 21.354], [4.803, 7.902, 19.129], [0.901, 7.628, 23.314], [6.112, 9.372, 21.347], [2.273, 4.126, 21.831], [2.274, 0.625, 21.833], [2.735, 8.507, 11.224], [4.093, 0.886, 11.354], [2.537, 7.397, 14.476], [0.442, 8.122, 16.097], [0.37, 3.679, 16.152], [9.725, 1.243, 16.357], [3.617, 10.681, 15.206], [4.426, 6.409, 12.209], [2.968, 7.244, 12.821], [6.12, 10.194, 12.364], [0.774, 1.952, 15.963], [6.198, 0.716, 15.436], [9.053, 3.815, 17.118], [7.758, 8.604, 13.904], [6.07, 2.249, 16.206], [1.018, 6.573, 14.861], [9.175, 7.648, 11.585], [9.055, 7.364, 16.094], [10.053, 9.168, 17.621], [9.605, 2.708, 18.639]]}, "run_times": ["melt and quench of 2 cells with the learned potential PET-MAD, 64 runs (164 atoms): 2,060 to 5,225 s each on 4 vCPUs (AMD EPYC, Intel Xeon).", "r²SCAN relaxation, 128 runs (164 atoms): 98 to 963 s each on 16 vCPUs (AMD EPYC, Intel Xeon).", "HSE06 single point, 4 runs (164 atoms): 377 to 1,376 s each on 16 vCPUs (AMD EPYC, Intel Xeon)."]}